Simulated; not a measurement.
{"material": "amorphous Zr₅₃La₄₇ oxynitride with 30% N", "family": "amorphous high-κ oxides", "design": {"base": "La", "second": "Zr", "second_percent": 53, "third": null, "third_percent": 0, "fourth": null, "fourth_percent": 0, "nitrogen": 30}, "nominal_atomic_percent": {"La": 18.54, "N": 18.16, "O": 42.38, "Zr": 20.91}, "method": "One cell of this glass, which learned potentials quenched from the melt and DFT then relaxed. One cell's values scatter about the glass's. Springs kept the hot anions from pairing. So fast a quench leaves more disorder than a real glass has, and the composition may really crystallise or unmix. VASP then calculated the cells in r²SCAN+rVV10 at one k-point, without spin. A cell counts as relaxed if no force is over 0.15 eV/Å. A learned potential proposes how the ions follow a strain or a field, and directions in which it slides are pinned. That can leave one cell's modulus a fifth too high. The moduli are Voigt's averages, an upper bound. Neighbours are counted within 1.32 times the cation's usual distance to its three nearest anions, and their means are over the cations. The mean bond length averages each kind of bond's median. The formation energy is from the elements' crystals and molecules, whose runs had their own cutoff and k-meshes, with no correction. The electrons' responses are plain r²SCAN's. The spectrum is of independent electrons on a finer mesh, with the empty bands raised by HSE06's shift. Tauc's line is fitted where α is 30,000 to 200,000 per cm, and no gap is given where it ends well below the cells' lowest transitions. The index is at 633 nm, from ε∞ in a finite field, with that spectrum's dispersion.", "check_against_measurements": {"summary": "Against measurements on dense films and bulk glasses of oxides and oxynitrides, this method's mean error, and its root-mean-square error in a change, were: density 1% low and 5% (45 cases); Young's modulus 18% low and 21% (29 cases); index 1% high and 3% (34 cases); dielectric constant κ 3% low and 37% (76 cases); Tauc gap 13% low and 23% (31 cases, and 1 with no value). Over amorphous materials of all sorts, they were 1% high and 2% for 50 bond lengths, and 1% high and 13% for 53 coordination numbers. No formation energy or thermal conductivity was compared.", "properties": {"density": {"bar": "met", "least_change_taken_as_resolved": "12%"}, "Young's modulus": {"bar": "missed, with an error in a change of 21% (23% among films), against a bar of 11% and 64% for predicting no change", "least_change_taken_as_resolved": "26%"}, "refractive index": {"bar": "missed, with an error in a change of 4.1% among films, against a bar of 3.5% and 19% for predicting no change", "least_change_taken_as_resolved": "7%"}, "dielectric constant κ": {"bar": "missed, with an error in a change of 37% (45% among films), against a bar of 15% and 90% for predicting no change", "least_change_taken_as_resolved": "57%"}, "Tauc gap": {"bar": "missed, with an error in a change of 23%, against a bar of 9% and 39% for predicting no change", "least_change_taken_as_resolved": "26%"}, "mean bond length": {"bar": "missed, with an error in a change of 2.7% among films, against a bar of 2% and 22% for predicting no change", "least_change_taken_as_resolved": "4%"}, "mean coordination number": {"bar": "missed, with an error in a change of 13% (15% among films), against a bar of 10% and 69% for predicting no change", "least_change_taken_as_resolved": "17%"}}}, "known_limit": "In the comparison with measurements, five of nine films with much La or Zr had a calculated κ of 1.6 to 1.8 times the measured one, though two of LaLuO₃ had a third too little. So a rise in κ that comes from adding either may not be real.", "atoms_in_the_cell": {"La": 18, "N": 18, "O": 42, "Zr": 21}, "density_g_per_cm3": 5.695, "mean_coordination": 5.923, "mean_bond_length_angstrom": 2.322, "formation_energy_ev_per_atom": -3.014, "failures": ["It gave no elastic constants. They came out unstable, which this method's noise can cause."], "structure_from_the_learned_potential": {"cubic_cell_side_angstrom": 11.606, "positions_angstrom": {"La": [[0.498, 3.483, 9.406], [10.391, 8.965, 3.556], [7.345, 8.975, 0.687], [1.173, 8.099, 8.095], [9.346, 2.857, 7.234], [0.543, 9.541, 0.278], [7.602, 3.881, 10.07], [7.113, 7.049, 4.867], [1.461, 3.391, 5.665], [5.659, 1.052, 0.706], [3.22, 3.654, 1.312], [4.263, 8.756, 6.44], [4.054, 5.215, 8.316], [0.163, 0.727, 3.164], [6.168, 2.642, 6.113], [8.904, 10.58, 6.16], [1.634, 6.429, 11.531], [6.7, 0.003, 8.892]], "N": [[6.313, 8.701, 2.793], [7.126, 3.35, 7.989], [3.918, 3.041, 3.741], [10.075, 1.637, 1.563], [7.308, 6.14, 1.019], [8.966, 4.149, 2.268], [2.394, 1.272, 1.999], [0.443, 7.597, 5.173], [2.488, 3.312, 8.087], [8.454, 11.222, 3.906], [9.472, 10.686, 10.397], [4.845, 7.986, 0.366], [10.529, 6.254, 3.334], [10.623, 5.357, 0.085], [3.761, 1.793, 10.721], [11.073, 10.26, 7.973], [4.558, 5.702, 2.163], [11.529, 3.224, 3.504]], "O": [[9.757, 4.496, 8.943], [3.477, 5.25, 10.956], [1.889, 0.954, 5.104], [6.323, 9.85, 5.584], [2.306, 8.399, 10.252], [8.696, 2.584, 4.822], [8.495, 7.425, 9.881], [9.094, 8.228, 5.408], [2.792, 10.601, 0.112], [2.187, 7.675, 2.259], [6.031, 5.992, 9.703], [9.491, 8.288, 1.441], [7.859, 9.441, 8.196], [6.162, 7.145, 7.015], [7.383, 1.556, 10.703], [7.751, 11.543, 1.281], [2.274, 5.284, 4.643], [6.412, 4.819, 4.12], [10.439, 7.306, 7.9], [5.113, 9.006, 8.886], [10.017, 1.89, 9.841], [5.024, 0.043, 3.067], [2.268, 9.984, 6.918], [11.158, 10.917, 5.105], [8.096, 0.775, 7.248], [1.649, 0.622, 9.229], [0.741, 5.8, 9.39], [11.106, 4.564, 6.077], [3.136, 7.084, 7.495], [4.513, 7.227, 4.525], [11.484, 1.442, 7.416], [6.758, 2.265, 2.487], [1.333, 4.977, 1.761], [0.154, 0.096, 11.283], [4.958, 1.017, 7.612], [11.153, 8.129, 10.286], [0.989, 2.859, 0.012], [0.21, 10.221, 2.341], [5.792, 3.814, 0.436], [5.745, 10.632, 11.014], [8.736, 5.491, 5.54], [4.649, 4.397, 6.238]], "Zr": [[4.087, 9.356, 10.72], [0.816, 11.32, 6.542], [10.418, 6.668, 5.985], [6.871, 4.351, 2.197], [3.438, 1.139, 3.679], [9.118, 0.767, 11.54], [4.314, 5.027, 4.341], [6.706, 7.746, 8.748], [4.33, 7.683, 2.478], [3.36, 1.628, 8.729], [11.152, 0.292, 9.289], [9.849, 4.283, 4.177], [1.056, 6.441, 3.559], [9.387, 6.198, 1.508], [10.3, 6.213, 9.798], [11.167, 3.6, 1.469], [5.38, 5.963, 0.088], [9.684, 9.14, 9.157], [2.08, 0.912, 11.541], [6.528, 10.474, 3.726], [8.506, 1.489, 2.991]]}}, "structure_relaxed_by_dft": {"cubic_cell_side_angstrom": 11.591, "positions_angstrom": {"La": [[0.517, 3.494, 9.394], [10.403, 8.936, 3.544], [7.367, 8.959, 0.666], [1.18, 8.072, 8.09], [9.323, 2.867, 7.249], [0.534, 9.54, 0.26], [7.55, 3.853, 10.073], [7.091, 7.077, 4.855], [1.441, 3.379, 5.686], [5.648, 1.02, 0.715], [3.213, 3.641, 1.284], [4.267, 8.763, 6.435], [4.11, 5.203, 8.267], [0.194, 0.722, 3.134], [6.15, 2.59, 6.104], [8.897, 10.573, 6.157], [1.644, 6.421, 11.51], [6.679, 11.571, 8.879]], "N": [[6.344, 8.657, 2.783], [7.044, 3.392, 7.985], [3.984, 3.06, 3.648], [10.081, 1.65, 1.557], [7.305, 6.074, 0.986], [8.935, 4.124, 2.304], [2.418, 1.264, 1.987], [0.442, 7.59, 5.187], [2.491, 3.306, 8.066], [8.467, 11.232, 3.912], [9.481, 10.688, 10.36], [4.861, 7.972, 0.36], [10.523, 6.234, 3.345], [10.598, 5.331, 0.113], [3.786, 1.785, 10.711], [11.058, 10.257, 7.954], [4.522, 5.722, 2.149], [11.508, 3.218, 3.537]], "O": [[9.69, 4.507, 8.954], [3.47, 5.236, 10.903], [1.913, 0.974, 5.109], [6.348, 9.801, 5.552], [2.304, 8.382, 10.243], [8.676, 2.59, 4.853], [8.464, 7.436, 9.884], [9.1, 8.226, 5.398], [2.806, 10.592, 0.099], [2.142, 7.696, 2.24], [6.009, 5.998, 9.693], [9.493, 8.253, 1.432], [7.837, 9.439, 8.189], [6.133, 7.108, 7.002], [7.357, 1.538, 10.707], [7.762, 11.469, 1.268], [2.272, 5.255, 4.627], [6.405, 4.869, 4.101], [10.41, 7.301, 7.903], [5.107, 9.016, 8.853], [9.988, 1.898, 9.817], [5.007, 0.006, 3.126], [2.272, 9.974, 6.904], [11.169, 10.904, 5.063], [8.076, 0.783, 7.242], [1.638, 0.665, 9.221], [0.701, 5.801, 9.378], [11.071, 4.538, 6.124], [3.146, 7.073, 7.482], [4.476, 7.243, 4.503], [11.462, 1.447, 7.383], [6.773, 2.226, 2.49], [1.319, 4.989, 1.779], [0.158, 0.119, 11.264], [4.933, 0.96, 7.583], [11.128, 8.112, 10.292], [0.999, 2.875, 0.021], [0.196, 10.213, 2.32], [5.733, 3.791, 0.467], [5.751, 10.601, 10.989], [8.716, 5.498, 5.54], [4.609, 4.333, 6.192]], "Zr": [[4.085, 9.344, 10.694], [0.818, 11.297, 6.515], [10.396, 6.665, 5.996], [6.834, 4.319, 2.2], [3.453, 1.164, 3.683], [9.106, 0.751, 11.535], [4.306, 5.033, 4.32], [6.689, 7.734, 8.728], [4.316, 7.706, 2.463], [3.367, 1.621, 8.719], [11.127, 0.313, 9.265], [9.826, 4.299, 4.192], [1.078, 6.444, 3.564], [9.35, 6.172, 1.526], [10.259, 6.205, 9.821], [11.171, 3.616, 1.478], [5.351, 5.95, 0.088], [9.675, 9.125, 9.135], [2.091, 0.908, 11.521], [6.56, 10.447, 3.7], [8.537, 1.526, 3.022]]}}, "run_times": ["melt and quench on the learned potential PET-MAD-S 1.6 (with VASP's single points, to correct its pressure), 6 runs (99 to 101 atoms): 7,338 to 7,930 s each on 4 vCPUs (AMD EPYC).", "r²SCAN+rVV10 relaxation in VASP, 6 runs (99 to 101 atoms): 747 to 2,180 s each on 16 vCPUs (AMD EPYC).", "r²SCAN response to a field in VASP, 4 runs (99 to 101 atoms): 4,077 to 5,957 s each on 16 vCPUs (AMD EPYC).", "r²SCAN+rVV10 force constants in VASP, 4 runs (99 to 101 atoms): 901 to 1,752 s each on 16 vCPUs (AMD EPYC, Intel Xeon).", "r²SCAN+rVV10 elastic constants in VASP, 5 runs (99 to 101 atoms): 1,180 to 4,144 s each on 16 vCPUs (AMD EPYC, Intel Xeon).", "HSE06 levels in VASP, 4 runs (99 to 101 atoms): 408 to 578 s each on 16 vCPUs (AMD EPYC).", "r²SCAN optical spectrum in VASP, 4 runs (99 to 101 atoms): 1,108 to 1,855 s each on 16 vCPUs (AMD EPYC, Intel Xeon).", "r²SCAN+rVV10 elastic constants in VASP, with no result: 2,363 s on 16 vCPUs (AMD EPYC)."]}